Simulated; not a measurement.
{"material": "amorphous Zn₆₅Sn₂₂Al₁₃ oxide", "family": "amorphous oxide semiconductors", "design": {"base": "Zn", "second": "Al", "second_percent": 13, "third": "Sn", "third_percent": 22, "fourth": null, "fourth_percent": 0}, "nominal_atomic_percent": {"Al": 5.69, "O": 56.24, "Sn": 9.63, "Zn": 28.45}, "method": "One cell of this glass, which learned potentials quenched from the melt and DFT then relaxed. One cell's values scatter about the glass's. Springs kept the hot anions from pairing. So fast a quench leaves more disorder than a real glass has, and the composition may really crystallise or unmix. VASP then calculated the cells in r²SCAN+rVV10 at one k-point, without spin. A cell counts as relaxed if no force is over 0.15 eV/Å. A learned potential proposes how the ions follow a strain or a field, and directions in which it slides are pinned. That can leave one cell's modulus a fifth too high. The moduli are Voigt's averages, an upper bound. Neighbours are counted within 1.32 times the cation's usual distance to its three nearest anions, and their means are over the cations. The mean bond length averages each kind of bond's median. The formation energy is from the elements' crystals and molecules, whose runs had their own cutoff and k-meshes, with no correction. The electrons' responses are plain r²SCAN's. ε∞ is from our DFT code, by perturbation theory on a 3×3×3 mesh, with the cells as VASP had relaxed them. The ions' part of κ is VASP's, with Born charges from a finite field at one k-point. The spectrum is VASP's, of independent electrons on a 3×3×3 mesh, with the empty bands raised by HSE06's shift. Tauc's line is fitted where α is 30,000 to 200,000 per cm, and no gap is given where it ends well below the cells' lowest transitions. The index is at 633 nm, from our DFT code's ε∞, with that spectrum's dispersion.", "check_against_measurements": {"summary": "Against measurements on dense films and bulk glasses of oxides and oxynitrides, this method's mean error, and its root-mean-square error in a change, were: density 1% low and 5% (45 cases); Young's modulus 18% low and 21% (29 cases); index 1% high and 3% (34 cases); dielectric constant κ 3% low and 37% (76 cases); Tauc gap 13% low and 23% (31 cases, and 1 with no value). Over amorphous materials of all sorts, they were 1% high and 2% for 50 bond lengths, and 1% high and 13% for 53 coordination numbers. No formation energy or thermal conductivity was compared. Those cases had ε∞ from VASP's finite field at one k-point, so the index and κ with our DFT code's ε∞ haven't been compared with measurements.", "properties": {"density": {"bar": "met", "least_change_taken_as_resolved": "12%"}, "Young's modulus": {"bar": "missed, with an error in a change of 21% (23% among films), against a bar of 11% and 64% for predicting no change", "least_change_taken_as_resolved": "26%"}, "refractive index": {"bar": "missed, with an error in a change of 4.1% among films, against a bar of 3.5% and 19% for predicting no change", "least_change_taken_as_resolved": "7%"}, "dielectric constant κ": {"bar": "missed, with an error in a change of 37% (45% among films), against a bar of 15% and 90% for predicting no change", "least_change_taken_as_resolved": "57%"}, "mean bond length": {"bar": "missed, with an error in a change of 2.7% among films, against a bar of 2% and 22% for predicting no change", "least_change_taken_as_resolved": "4%"}, "mean coordination number": {"bar": "missed, with an error in a change of 13% (15% among films), against a bar of 10% and 69% for predicting no change", "least_change_taken_as_resolved": "17%"}}}, "atoms_in_the_cell": {"Al": 6, "O": 58, "Sn": 10, "Zn": 29}, "density_g_per_cm3": 5.485, "youngs_modulus_gpa": 92.478, "mean_coordination": 4.667, "mean_bond_length_angstrom": 1.99, "formation_energy_ev_per_atom": -1.848, "static_dielectric_constant": 12.83, "refractive_index": 2.022, "bulk_modulus_gpa": 86.935, "shear_modulus_gpa": 34.958, "electronic_dielectric_constant": 3.913, "hse06_gap_between_levels_at_gamma_ev": 2.552, "failures": [], "structure_from_the_learned_potential": {"cubic_cell_side_angstrom": 10.845, "positions_angstrom": {"Al": [[6.446, 4.915, 3.023], [7.926, 5.702, 7.521], [3.334, 6.75, 5.268], [0.357, 10.151, 1.037], [6.236, 0.909, 9.538], [5.202, 4.874, 5.918]], "O": [[5.699, 4.039, 4.332], [8.74, 2.795, 6.978], [10.319, 5.108, 4.013], [10.597, 8.842, 8.346], [5.111, 6.581, 5.225], [1.487, 10.668, 4.843], [9.247, 10.692, 4.306], [2.016, 6.809, 1.647], [7.759, 1.732, 10.125], [8.043, 10.483, 7.128], [9.713, 9.237, 0.561], [8.021, 0.514, 1.898], [4.747, 8.681, 8.379], [2.473, 8.109, 5.907], [2.112, 7.034, 9.447], [0.864, 9.127, 2.579], [5.444, 0.634, 8.015], [3.793, 8.169, 3.632], [2.514, 1.961, 0.256], [7.815, 7.435, 7.94], [4.342, 8.409, 0.505], [6.645, 8.95, 2.306], [7.41, 6.192, 3.832], [3.518, 5.499, 6.636], [1.688, 9.3, 0.192], [9.419, 7.627, 2.857], [4.427, 0.122, 5.584], [8.169, 4.816, 9.087], [10.733, 0.483, 10.41], [10.722, 3.171, 9.559], [9.561, 2.714, 1.543], [3.422, 10.554, 2.416], [10.318, 2.166, 4.729], [6.724, 9.024, 4.954], [0.563, 0.844, 1.996], [2.488, 4.419, 9.265], [2.631, 5.523, 4.208], [6.407, 4.98, 7.15], [6.93, 9.942, 9.965], [2.263, 9.827, 8.263], [10.095, 8.17, 5.592], [2.762, 2.231, 4.425], [5.519, 0.849, 0.349], [10.685, 0.664, 7.013], [5.305, 6.162, 2.413], [9.139, 5.604, 6.315], [0.983, 3.574, 6.404], [10.607, 6.437, 0.099], [6.922, 1.164, 4.952], [5.26, 2.836, 9.448], [7.371, 7.21, 0.026], [7.024, 4.036, 1.623], [5.287, 1.907, 2.644], [3.64, 4.978, 0.699], [5.285, 6.21, 9.453], [1.003, 4.141, 1.243], [2.371, 1.665, 7.645], [4.502, 3.164, 6.234]], "Sn": [[6.411, 8.043, 9.213], [6.997, 2.101, 1.347], [5.04, 2.003, 4.651], [2.815, 8.713, 1.877], [5.868, 7.696, 3.763], [9.221, 6.657, 4.6], [1.716, 5.553, 10.809], [1.261, 1.555, 5.899], [8.907, 1.064, 5.996], [0.482, 2.296, 0.42]], "Zn": [[8.708, 10.791, 10.689], [9.036, 8.844, 7.15], [8.825, 5.99, 10.414], [3.3, 5.365, 2.525], [0.627, 10.809, 8.651], [3.148, 8.736, 9.653], [6.143, 4.458, 9.034], [8.922, 2.91, 8.888], [9.994, 3.914, 5.743], [3.906, 10.365, 7.531], [3.889, 1.262, 1.381], [9.703, 1.305, 2.994], [3.519, 6.036, 8.445], [5.735, 9.796, 0.85], [0.202, 8.138, 10.033], [7.417, 10.369, 3.647], [4.23, 2.202, 7.846], [1.208, 8.444, 7.197], [1.309, 3.256, 8.29], [2.047, 0.847, 3.219], [8.269, 8.251, 1.445], [0.198, 7.236, 2.072], [10.285, 4.193, 2.455], [3.684, 3.345, 10.454], [10.787, 9.481, 4.317], [3.205, 9.653, 4.868], [6.287, 10.439, 6.27], [5.087, 6.441, 0.522], [2.571, 4.067, 5.43]]}}, "structure_relaxed_by_dft": {"cubic_cell_side_angstrom": 10.81, "positions_angstrom": {"Al": [[6.455, 4.913, 3.008], [7.913, 5.683, 7.516], [3.318, 6.725, 5.244], [0.365, 10.107, 1.028], [6.237, 0.871, 9.486], [5.195, 4.862, 5.895]], "O": [[5.716, 4.03, 4.315], [8.692, 2.806, 6.94], [10.303, 5.128, 4.012], [10.5, 8.805, 8.347], [5.098, 6.569, 5.23], [1.478, 10.63, 4.822], [9.214, 10.656, 4.298], [2.018, 6.773, 1.651], [7.746, 1.714, 10.072], [7.998, 10.497, 7.139], [9.698, 9.173, 0.573], [7.999, 0.517, 1.878], [4.706, 8.694, 8.339], [2.405, 8.056, 5.856], [2.062, 7.005, 9.431], [0.887, 9.095, 2.565], [5.414, 0.637, 7.973], [3.791, 8.135, 3.629], [2.5, 1.918, 0.2], [7.767, 7.416, 7.913], [4.344, 8.372, 0.487], [6.617, 8.943, 2.329], [7.41, 6.186, 3.833], [3.509, 5.477, 6.616], [1.704, 9.276, 0.184], [9.407, 7.684, 2.917], [4.409, 0.125, 5.541], [8.143, 4.801, 9.079], [10.681, 0.472, 10.381], [10.692, 3.168, 9.53], [9.532, 2.729, 1.535], [3.442, 10.515, 2.389], [10.284, 2.171, 4.697], [6.743, 8.977, 4.993], [0.56, 0.836, 1.984], [2.491, 4.401, 9.238], [2.643, 5.483, 4.186], [6.4, 4.958, 7.126], [6.918, 9.898, 9.916], [2.188, 9.761, 8.185], [10.104, 8.164, 5.629], [2.762, 2.22, 4.386], [5.509, 0.834, 0.323], [10.637, 0.669, 6.985], [5.31, 6.158, 2.42], [9.146, 5.611, 6.329], [0.98, 3.547, 6.392], [10.552, 6.376, 0.154], [6.905, 1.167, 4.908], [5.271, 2.823, 9.437], [7.306, 7.183, 0.054], [7.022, 4.046, 1.591], [5.266, 1.935, 2.597], [3.666, 4.946, 0.696], [5.254, 6.2, 9.403], [1.038, 4.092, 1.267], [2.404, 1.631, 7.598], [4.488, 3.16, 6.192]], "Sn": [[6.358, 8.021, 9.176], [6.98, 2.106, 1.307], [5.022, 1.999, 4.609], [2.827, 8.67, 1.864], [5.86, 7.685, 3.778], [9.206, 6.664, 4.62], [1.723, 5.517, 10.8], [1.256, 1.543, 5.871], [8.864, 1.074, 5.966], [0.476, 2.28, 0.42]], "Zn": [[8.688, 10.727, 10.648], [8.956, 8.84, 7.142], [8.76, 5.944, 10.449], [3.336, 5.335, 2.516], [0.566, 10.737, 8.625], [3.113, 8.72, 9.592], [6.12, 4.451, 9.01], [8.897, 2.897, 8.852], [9.965, 3.916, 5.718], [3.807, 10.419, 7.513], [3.878, 1.255, 1.337], [9.661, 1.302, 2.976], [3.482, 6.029, 8.414], [5.714, 9.762, 0.854], [0.206, 8.06, 9.989], [7.389, 10.339, 3.638], [4.242, 2.256, 7.832], [1.088, 8.412, 7.098], [1.325, 3.221, 8.271], [2.057, 0.831, 3.193], [8.238, 8.224, 1.468], [0.183, 7.22, 2.059], [10.291, 4.186, 2.466], [3.689, 3.323, 10.426], [10.744, 9.445, 4.283], [3.18, 9.601, 4.875], [6.238, 10.405, 6.277], [5.126, 6.411, 0.522], [2.569, 4.044, 5.426]]}}, "run_times": ["r²SCAN response to a field in our DFT code, 4 runs (98 to 103 atoms): 26 to 33 s each on one H100."]}